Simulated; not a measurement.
{"formula": "La6CoSn2", "space_group": "Fm-3m", "property": "optical response and colour of a metal", "method": {"name": "r²SCAN", "program": "dft", "known_error": "In our tests on 21 metals, its reflectance near 633 nm missed the measured one by 4 percentage points in the median, but by 19 to 28 in copper, TiN and AuAl₂, and in an earlier test by 38 in VN."}, "notes": ["The spectrum is that of independent particles, without local fields or spin–orbit coupling. The free electrons' damping isn't calculated, but taken as 0.1 eV. The transitions between bands are smeared by 0.1 eV, and their lifetimes, which would smooth peaks and dips, are left out.", "A reflectance is a flat surface's at normal incidence, and the colour is that of its mirror reflection in daylight. They and ε are means over polarisations. The film is free-standing and has that mean ε, and the sunlight is AM1.5G. The sphere is far smaller than the wavelength, and a value for a range is a mean over photon energy. The dip is the lowest clear local minimum from 390 to 750 nm, and its place is only rough.", "r²SCAN misplaces the f levels of La, so the transitions from or to them are unreliable.", "The lowest plasmon is taken as the first energy at which ε₁ rises through zero with an ε₂ under 2, or under 5 if that zero is sharp. The strongest peak of energy loss can lie far higher. Over 8 eV ε₁ often grazes zero, so the plasmon can be many eV wide, and another zero could have counted. Its energy hasn't been tested against measurement.", "The remaining notes are on the crystal's structure and ground state.", "r²SCAN puts the magnetic metals Cr, Fe and Co too low in energy beside many of their compounds, so one that has been made can seem unstable, most of all where that element is among its competing phases."], "structure": {"cell": {"a": 10.367}, "sites": [["La", "24e", 0.2526, 0, 0], ["Co", "4a", 0, 0, 0], ["Sn", "8c", 0.25, 0.25, 0.25]], "relaxed_in": "r²SCAN", "starting_structure": "a calculated one from the Alexandria database"}, "values": {"unscreened_plasma_energy_of_free_electrons_eV": 2.74, "lowest_plasmon_eV": 9.58, "interband_onset_eV": null, "reflectance_percent": {"450 nm": 54, "550 nm": 44, "633 nm": 50, "650 nm": 51}, "permittivity_at_633_nm": {"ε1": -0.23, "ε2": 16}, "dip_in_reflectance": {"wavelength_nm": 530, "reflectance_percent": 43}, "interband_ε2": {"0.5 eV": 70, "0.75 eV": 56, "1 eV": 29, "1.25 eV": 29, "1.5 eV": 21, "2 eV": 16, "3 eV": 17, "5 eV": 7.5}, "plasmonic_quality_−ε1/ε2_at_633_nm": 0.01, "colour_CIELAB": {"L*": 73, "a*": 8, "b*": -7, "C*": 10}, "sunlight_absorbed_by_an_opaque_piece_percent": 44, "daylight_through_a_10_nm_film_percent": 30, "absorption_of_a_small_sphere_in_water_um2_per_um3": {"400 to 700 nm": 14, "700 to 1350 nm": 6.1}, "mean_interband_ε2_from_800_to_2500_nm": 38}, "ground_state": {"method": "r²SCAN", "program": "dft", "energy_above_hull_meV_per_atom": 10, "magnetic_order": "none"}, "notes_on_the_results": {"notes": ["The mean ε₁ first rises through zero at 1.19 eV, but with an ε₂ of 28 that is too damped to count as a plasmon. The lowest zero that is sharp, or has little loss, is the plasmon at 9.58 eV.", "Up to 8 eV, the mean ε₂ of the transitions between bands has local peaks of 21 at 2.8 eV and 1.7 at 7.8 eV. It is already over 1 at 0.3 eV, the lowest energy that is looked at, so no onset is given. A clear window, in which it stays under 1 just above the plasmon, is looked for only where the plasmon lies under 5 eV.", "Between 0.5 and 5 eV, a small sphere of it in water absorbs with its most prominent peak at 2.20 eV, where its cross-section for each volume is 15 μm² per μm³ and ε is 1.8 + 13i. By 5 eV that cross-section has risen further, to 69. The sphere's plasmon needs ε₁ near −3.5 and a small ε₂."]}, "run_times": {"this_property": ["r²SCAN single point with independent-particle optics (9 atoms, 6×6×6 k-mesh, 152 empty bands, k·p interpolation between the k-points): 13 min on 4 vCPUs (AMD EPYC)."]}}